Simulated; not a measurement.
{"formula": "Zr5Fe4Ag", "space_group": "P4/mmm", "property": "magnetic ground state among collinear orders", "method": {"name": "r²SCAN", "program": "dft", "known_error": "On metals of V to Ni other than oxides and halides in our tests, it told rightly whether a magnet has a net moment or is an antiferromagnet in 82 of 96, made strong magnets' net moments 14% too large on average, and gave moments to 13 of 22 that have no magnetic order. Its competing phases and elements may have used any of our builds. Put on one zero, their energies agreed within 0.13 meV per atom in nine of ten, but about one magnetic run in fifty ended in another state."}, "notes": ["The moments are spins alone, and a site's is that within a sphere whose radius is about 0.4 of its atom's shortest bond.", "A label such as Zr3 counts that element's sites, in the structure's order.", "r²SCAN puts the magnetic metals Cr, Fe and Co too low in energy beside many of their compounds, so one that has been made can seem unstable, most of all where that element is among its competing phases.", "Plain r²SCAN's moments in the antiferromagnetic metals that we tested were about right where the measured ones are large, but 1 to 2 μB too high where those are about 2 μB or less. Plain r²SCAN also gives moments, small or large, to many metals that have no magnetic order."], "caution": "Some of these results are doubtful; see the notes after them.", "structure": {"cell": {"a": 3.205, "c": 16.629}, "sites": [["Zr", "1a", 0, 0, 0], ["Zr", "2g", 0, 0, 0.189], ["Zr", "2g", 0, 0, 0.3785], ["Fe", "2h", 0.5, 0.5, 0.0949], ["Fe", "2h", 0.5, 0.5, 0.2873], ["Ag", "1d", 0.5, 0.5, 0.5]], "relaxed_in": "r²SCAN", "starting_structure": "a guess, made by putting other elements into a known structure and scaling its cell"}, "values": {"magnetic_order": "antiferromagnetic", "kind_of_order_is_decided_in_this_method": false, "net_moment_μB_per_formula_unit": 0.0, "site_moments_μB": {"Zr3": [0.3, -0.3], "Fe1": [1.48, -1.48], "Fe2": [1.71, -1.71]}, "list_of_orders": [{"order": "the ground state's order (spins opposed in all of the Fe1–Fe1 pairs at 3.16 Å, all of the Fe1–Fe2 pairs at 3.20 Å, none of the Fe1–Fe1 pairs at 3.20 Å and all of the Fe2–Fe2 pairs at 7.07 Å)", "energy_meV_per_magnetic_atom": -15.4}, {"order": "spins opposed in all of the Fe1–Fe1 pairs at 3.16 Å, none of the Fe1–Fe2 pairs at 3.20 Å, none of the Fe1–Fe1 pairs at 3.20 Å and all of the Fe2–Fe2 pairs at 7.07 Å", "energy_meV_per_magnetic_atom": -13.3}, {"order": "spins opposed in all of the Fe1–Fe1 pairs at 3.16 Å, all of the Fe1–Fe2 pairs at 3.20 Å, none of the Fe1–Fe1 pairs at 3.20 Å and none of the Fe2–Fe2 pairs at 7.07 Å", "energy_meV_per_magnetic_atom": -9.5}, {"order": "parallel spins on Fe1 and Fe2 with Zr1 opposed", "energy_meV_per_magnetic_atom": 0}]}, "ground_state": {"method": "r²SCAN", "program": "dft", "energy_above_hull_meV_per_atom": 111}, "notes_on_the_results": {"notes": ["By their coarse meshes of k-points, the list's energies can be several meV off.", "The magnetic order is undecided, since the lowest states are too close to rank with confidence. One of them has a net moment of 3.0 μB per formula unit, and the values are for another. Spins are opposed in all of the Fe1–Fe1 pairs at 3.16 Å and in all of the Fe1–Fe2 pairs at 3.20 Å. The spins form alternating (001) layers, 3.2 to 7.1 Å apart.", "This is the lowest state found from 43 collinear starts. The list's distances and energies, per Fe, are from rougher runs with fewer k-points, on one structure close to the final one. With the two compared states relaxed and with the full k-points, this state lies 3.3 meV per Fe below the state whose large Fe spins are parallel. The list leaves out further states, from +3.0 up."]}}